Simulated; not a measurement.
{"formula": "Rb2OsBrCl6", "space_group": "P-1", "property": "relaxed structure and formation energy", "method": {"name": "r²SCAN+rVV10", "program": "dft"}, "notes": ["The values with spin–orbit coupling rest on a further run, with no atom moved and the spins started along c. All the others leave it out.", "The hull is built from a list of measured and predicted phases of these elements, in the same method. Most of those were relaxed by a learned potential and then loosely by DFT, which in a few left the potential's cell as it was.", "In our tests the cohesive energies of 22 transition metals missed by 0.4 eV per atom on average, and a compound carries its elements' errors in proportion.", "A label such as Cl1 counts that element's sites, in the structure's order.", "The formation energy is relative to bcc Rb, hcp Os, solid Br₂ and Cl₂ molecules.", "Our list of phases has no other structure of this formula, so none was compared.", "Its gap is called direct or indirect in the zone of the magnetic cell, which is twice as large as the crystal's primitive cell and folds its bands.", "Without a U, the gap in r²SCAN+rVV10 of a compound with moments on an open d shell can be several times too narrow.", "With spin–orbit coupling a gap in r²SCAN+rVV10 is usually too narrow, so it needn't be nearer the real one than the gap without.", "The magnetic orders were compared without spin–orbit coupling, which is strong on Os, and can change which is lowest.", "r²SCAN+rVV10 can choose the wrong magnetic order, or give one to a crystal that really has none."], "structure": {"cell": {"a": 5.844, "b": 6.864, "c": 8.141, "alpha": 74.78, "beta": 73.68, "gamma": 75.17}, "sites": [["Rb", "2i", 0.1191, 0.3729, 0.2899], ["Os", "1a", 0, 0, 0], ["Br", "1h", 0.5, 0.5, 0.5], ["Cl", "2i", 0.081, 0.8949, 0.278], ["Cl", "2i", 0.2793, 0.7173, 0.912], ["Cl", "2i", 0.2928, 0.1954, 0.9068]], "relaxed_in": "r²SCAN+rVV10", "before_relaxation": {"source": "a calculated one from the Alexandria database", "space_group": "P-1", "cell": {"a": 6.02, "b": 7.118, "c": 8.464, "alpha": 74.71, "beta": 74.38, "gamma": 76.23}, "sites": [["Rb", "2i", 0.1254, 0.3723, 0.2866], ["Os", "1a", 0, 0, 0], ["Br", "1h", 0.5, 0.5, 0.5], ["Cl", "2i", 0.0888, 0.8992, 0.2665], ["Cl", "2i", 0.2689, 0.7295, 0.9139], ["Cl", "2i", 0.2844, 0.1946, 0.9063]]}}, "values": {"formation_energy_eV_per_atom": -1.283, "energy_above_hull_meV_per_atom": 81, "cohesive_energy_eV_per_atom": 3.24, "band_gap_eV": 0.47, "gap_is_direct": true, "least_direct_gap_eV": 0.47, "density_g_per_cm3": 3.66, "volume_Å3_per_atom": 29.65, "magnetic_order": "antiferromagnetic", "kind_of_order_is_decided_in_this_method": true, "net_moment_μB_per_formula_unit": 0.0, "formation_energy_with_spin_orbit_eV_per_atom": -1.285, "band_gap_with_spin_orbit_eV": 0.34, "dimensions_of_bonding": 3, "is_polar": false, "nearest_neighbours_Å": {"Os–Cl": 2.28, "Rb–Cl": 3.37, "Br–Cl": 3.49}, "neighbours": {"Rb": "8 Cl at 3.37 to 3.63 Å and 2 Br at 3.53 and 3.54 Å", "Os": "6 Cl (2 at 2.28, 2 at 2.32 and 2 at 2.33 Å) [OsCl₆ octahedron]", "Br": "2 Cl at 3.49 Å and 4 Rb (2 at 3.53 and 2 at 3.54 Å)", "Cl1": "1 Os at 2.33 Å and 3 Rb (1 at 3.37, 1 at 3.51 and 1 at 3.54 Å)", "Cl2": "1 Os at 2.32 Å and 3 Rb (2 at 3.41 and 1 at 3.45 Å)", "Cl3": "1 Os at 2.28 Å and 2 Rb at 3.44 and 3.63 Å"}, "shortest_distances_of_other_pairs_Å": {"Rb–Rb": 3.99}, "lowest_mixture_of_other_formulas": [{"formula": "Rb2OsCl6", "space_group": "I4/mmm", "share_of_atoms": 0.9, "formation_energy_eV_per_atom": -1.515, "structure_is_by_analogy": true}, {"formula": "Br2", "share_of_atoms": 0.1}], "energy_above_that_mixture_meV_per_atom": 81}, "notes_on_the_results": {"notes": ["DFT reaches this structure both by itself and after a learned potential has taken the relaxation's first steps. No distortion of lower symmetry was looked for, except any that an order of spins or orbitals brings, so the crystal may be unstable against one."], "on_the_method": {"known_error": "On compounds with a large volume per atom in our tests, it missed measured formation enthalpies by 0.06 eV per atom and volumes by 1.7% on average. Its competing phases and elements may have used any of our builds. Put on one zero, their energies agreed within 0.13 meV per atom in nine of ten, but about one magnetic run in fifty ended in another state."}}, "run_times": {"relaxation_and_ground_state": ["The learned potential PET-MAD, first guess at the structure, which DFT may not use (10 atoms): 10 s on 4 vCPUs (Intel Xeon).", "r²SCAN+rVV10 single point, 18 runs (spin-polarised): from 7 s (20 atoms, 24 k-points, light settings) to 48 s (10 atoms, 144 k-points) on 16 vCPUs (Intel Xeon), summing to 4.2 min.", "r²SCAN+rVV10 single point (10 atoms, 48 k-points, light settings): 7 s on 4 vCPUs (Intel Xeon).", "r²SCAN+rVV10 relaxation, 3 runs (10 atoms, spin-polarised): from 9 s (60 k-points, 2 steps) to 91 s (36 k-points, 5 steps) on 16 vCPUs (Intel Xeon), summing to 2.7 min.", "r²SCAN+rVV10 single point with band energies, 3 runs (20 atoms, spin-polarised): from 17 s (36 k-points, bands at 10 k-points) to 92 s (72 k-points, bands at 67 k-points) on 16 vCPUs (Intel Xeon), summing to 2.8 min.", "r²SCAN+rVV10+SOC single point with band energies, 2 runs (20 atoms, 36 k-points): 64 s (bands at 10 k-points) and 1.7 min (with a search for the band edges over many further k-points) on 16 vCPUs (Intel Xeon).", "Together these used 3.3 vCPU-hours."]}}